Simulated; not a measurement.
{"formula": "Cr3FeRh4", "space_group": "I4/mmm", "property": "magnetic ground state among collinear orders", "method": {"name": "r²SCAN", "program": "dft", "known_error": "On metals of V to Ni other than oxides and halides in our tests, it told rightly whether a magnet has a net moment or is an antiferromagnet in 82 of 96, made strong magnets' net moments 14% too large on average, and gave moments to 13 of 22 that have no magnetic order. Its competing phases and elements may have used any of our builds. Put on one zero, their energies agreed within 0.13 meV per atom in nine of ten, but about one magnetic run in fifty ended in another state."}, "notes": ["The moments are spins alone, and a site's is that within a sphere whose radius is about 0.4 of its atom's shortest bond.", "A label such as Cr1 counts that element's sites, in the structure's order.", "r²SCAN puts the magnetic metals Cr, Fe and Co too low in energy beside many of their compounds, so one that has been made can seem unstable, most of all where that element is among its competing phases.", "Plain r²SCAN's moments in the antiferromagnetic metals that we tested were about right where the measured ones are large, but 1 to 2 μB too high where those are about 2 μB or less. Plain r²SCAN also gives moments, small or large, to many metals that have no magnetic order.", "r²SCAN's large moments on Cr made several metals' volumes over 5% too large in our tests."], "caution": "Some of these results are doubtful; see the notes after them.", "structure": {"cell": {"a": 3.842, "c": 14.54}, "sites": [["Cr", "2a", 0, 0, 0], ["Cr", "4e", 0, 0, 0.2519], ["Fe", "2b", 0, 0, 0.5], ["Rh", "8g", 0, 0.5, 0.1231]], "relaxed_in": "r²SCAN", "starting_structure": "a calculated one from the Alexandria database"}, "values": {"magnetic_order": "antiferromagnetic", "kind_of_order_is_decided_in_this_method": true, "net_moment_μB_per_formula_unit": 0.0, "site_moments_μB": {"Cr1": [2.85, -2.85], "Cr2": [2.84, -2.84], "Fe": [3.21, -3.21], "Rh": [0.2, -0.2]}, "list_of_orders": [{"order": "the ground state's order (spins opposed in all of the Cr1–Fe pairs at 2.72 Å, all of the Cr2–Cr2 pairs at 2.72 Å and none of the Cr2–Fe pairs at 3.61 Å)", "energy_meV_per_magnetic_atom": -385}, {"order": "spins opposed in all of the Cr1–Fe pairs at 2.72 Å, all of the Cr2–Cr2 pairs at 2.72 Å and half of the Cr2–Fe pairs at 3.61 Å", "energy_meV_per_magnetic_atom": -330}, {"order": "Cr opposed to Fe (spins opposed in all of the Cr1–Fe pairs at 2.72 Å, none of the Cr2–Cr2 pairs at 2.72 Å and all of the Cr2–Fe pairs at 3.61 Å)", "energy_meV_per_magnetic_atom": -212}, {"order": "parallel spins", "energy_meV_per_magnetic_atom": 0}]}, "ground_state": {"method": "r²SCAN", "program": "dft", "energy_above_hull_meV_per_atom": 7}, "notes_on_the_results": {"notes": ["By their coarse meshes of k-points, the list's energies can be several meV off.", "Spins are opposed in all of the Cr1–Fe pairs at 2.72 Å and in all of the Cr2–Cr2 pairs at 2.72 Å. The spins form alternating (100) layers, 1.9 Å apart.", "This is the lowest state found from 23 collinear starts. The list's distances and energies, per Cr or Fe atom, are from rougher runs with fewer k-points, on one structure close to the final one. With the two compared states relaxed and with the full k-points, this state lies 184 meV per Cr or Fe atom below parallel spins. The list leaves out further states, from −177 up."]}}